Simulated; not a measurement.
{"formula": "BaAl2Si2", "space_group": "I4/mmm", "property": "band gap", "method": {"name": "HSE06, without phonons or spin–orbit coupling", "program": "dft", "known_error": "In our tests HSE06 closed several narrow gaps, of up to 0.3 eV, and an optical one of 0.75 eV. A zero can also be false where the real crystal has a lower symmetry."}, "notes": ["The remaining notes are on the crystal's structure and ground state.", "A real form can lie above another if it is made at high pressure or temperature. DFT can also misrank two forms, as r²SCAN puts rutile above anatase, and hcp Co above bcc."], "structure": {"cell": {"a": 4.15, "c": 13.359}, "sites": [["Ba", "2a", 0, 0, 0], ["Al", "4d", 0, 0.5, 0.25], ["Si", "4e", 0, 0, 0.3596]], "relaxed_in": "r²SCAN", "starting_structure": "a calculated one from the Materials Project"}, "values": {"band_gap_eV": 0.0}, "ground_state": {"method": "r²SCAN", "program": "dft", "energy_above_hull_meV_per_atom": 12, "band_gap_eV": 0.0, "magnetic_order": "none"}, "notes_on_the_results": {"notes": ["The remaining notes are on the crystal's structure and ground state.", "The crystal lies 12 meV per atom above another structure of this formula, a measured one (COD 4308097) in space group Pnma."]}, "run_times": {"this_property": ["HSE06 single point with band energies (5 atoms, 147 k-points, bands at 6 k-points): 40 s on 16 vCPUs (AMD EPYC)."]}}